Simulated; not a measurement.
{"formula": "BaCaMg2Si2", "space_group": "P-3m1", "property": "lattice thermal conductivity", "of": {"temperature_K": 600}, "method": {"name": "the phonons' Boltzmann equation with three-phonon, four-phonon and isotope scattering but none by electrons, and wave-like tunnelling between branches, on forces from r²SCAN", "program": "The DFT code, phono3py 4.13 and FourPhonon 1.3, with our own scripts for the force constants", "known_error": "In our tests near 300 K, some in PBEsol, crystals that were too anharmonic for this method or had imaginary modes came out at 0.3 to 4 times the measured value."}, "notes": ["The crystal is taken as perfectly ordered, and any mixing of its elements on one kind of site, as in a solid solution, would usually lower the conductivity, and greatly if their masses differ widely.", "In r²SCAN the crystal has no gap, or one of under 0.1 eV. Heat that electrons carry, which is most of a good metal's, is left out, and so is their scattering of phonons. In our test, InAs, InSb and black phosphorus, whose calculated gaps are under 0.1 eV, came within 13% of their measured conductivities. Cu, TiC and θ-TaN came within 15% of the lattice's part in published calculations that have that scattering, but W was 4 times as high. Al was about 2 to 3.5 times as high as published even without it. TiN, HfN, TaC and NbC, which were checked for their high values, were 4 to 9 times as high as published lattice parts.", "The supercells' electrons are smeared by 0.2 eV, which weakens any anomaly that comes from the Fermi surface.", "Wavevectors q are in the reciprocal axes of the conventional cell."], "caution": "Some of these results are doubtful; see the notes after them.", "structure": {"cell": {"a": 4.704, "c": 8.171}, "sites": [["Ba", "1a", 0, 0, 0], ["Ca", "1b", 0, 0, 0.5], ["Mg", "2d", "1/3", "2/3", 0.3237], ["Si", "2d", "1/3", "2/3", 0.7121]], "relaxed_in": "r²SCAN", "starting_structure": "a calculated one from the Alexandria database"}, "values": {"conductivity_W_per_m_K": null}, "ground_state": {"method": "r²SCAN", "program": "dft", "energy_above_hull_meV_per_atom": 65, "magnetic_order": "none"}, "notes_on_the_results": {"notes": ["The conductivity isn't settled, since at 600 K the calculated widths of its phonons are on average 11.7% of their frequencies, and we trust this perturbation theory only up to 8%. Without four-phonon scattering, whose calculated rates are unsure once they are so high, the mean width would be 7.7%. The fitted force constants give no imaginary phonon.", "The solution itself came to 0.97 W/(m K), as a mean over directions. That and the figures below may be far off, and count as no values. In our tests, crystals that were too anharmonic mostly came out at 0.4 to 0.9 times their measured conductivities, but CuI at 4 times. The force constants were fitted to the forces in 124 randomly displaced supercells, without the long-range forces of Born charges, which need a gap.", "By direction, the solution came to 1.20 W/(m K) in the plane of a and b, and 0.51 along c.", "The heat capacity is 1.56 MJ/(m³ K). In displacements as large as classical thermal motion's, the cubic forces are 25% of the harmonic ones. The strongest bonds set that figure, which says little of a loosely held atom. Over all the modes, most of which carry little heat, the phonons' widths are on average 11.7% of their frequencies, and would be 7.7% without four-phonon scattering. Four-phonon collisions make 21% of the scattering of those that carry the heat.", "Half of the heat is carried by phonons below 51 cm⁻¹, and nine tenths below 238, in a spectrum that reaches 321. Half is carried by free paths of over 4.6 nm, in modes that hold 1.1% of the heat capacity. Half is carried by phonons that are faster than 2.6 km/s, and half by those that live longer than 2.0 ps. These medians follow whichever modes still carry the heat, so more scattering can raise them. Those figures are of the mean over directions. In the worst one, half of the heat is carried by modes that hold 0.16% of the heat capacity, and the carriers' velocities have a median component that way of 2.0 km/s, and their lifetimes a median of 5.0 ps. In the best, those are 1.2%, 2.1 km/s and 1.4 ps.", "By frequency, in steps of 50 cm⁻¹ from zero, the shares of the heat are 49, 16, 4, 12, 12 and 5%, with 2% above 300. By branch, counted from the lowest at each wavevector, the first 6 carry 17, 25, 18, 4, 4 and 1%, and the other 12 together 32%.", "These are the 8 modes with the largest shares of the heat on this mesh of 2,025 wavevectors, each with its number of equivalent wavevectors, its frequency, speed and lifetime, and their joint share: branch 3 at q = (1/15, 0, 0), ×6, 30 cm⁻¹, 5.1 km/s, 13 ps, 7.3%; branch 2 at q = (1/15, 0, 0), ×6, 19 cm⁻¹, 3.3 km/s, 18 ps, 4.3%; branch 1 at q = (1/15, 0, 0), ×6, 18 cm⁻¹, 3.3 km/s, 18 ps, 4.2%; branch 2 at q = (1/15, 0, 1/9), ×6, 23 cm⁻¹, 3.1 km/s, 13 ps, 2.2%; branch 2 at q = (0, 1/15, 1/9), ×6, 25 cm⁻¹, 3.3 km/s, 11 ps, 2.2%; branch 3 at q = (0, 1/15, 1/9), ×6, 36 cm⁻¹, 4.7 km/s, 4.8 ps, 1.9%; branch 3 at q = (1/15, 0, 1/9), ×6, 38 cm⁻¹, 4.8 km/s, 4.4 ps, 1.8%; branch 2 at q = (1/15, 1/15, 1/9), ×12, 35 cm⁻¹, 2.9 km/s, 6.4 ps, 1.6%. The modes nearest Γ also stand for the longer waves that the mesh misses, so their shares, and those of the lowest frequencies, depend on the mesh. The four-phonon rates are sampled at random, so the lifetime and share of a mode that is scattered mostly that way can be far off.", "It would be 22% higher without four-phonon scattering, 1% higher with one isotope of each element, and the same by relaxation times, which treat every collision as resisting the flow. Tunnelling between modes gives 30% of it, or 0.29 W/(m K), which is left out of the shares of the heat above. Our own correction for the longest sound waves, which phono3py's mesh samples poorly, gives 9% of the conductivity. In grains of 100 nm, whose walls scatter every phonon, it is 0.87 W/(m K), or 90% as much. That includes 0.29 W/(m K) of tunnelling, which was calculated again with the walls' scattering added to the modes' widths. Of the heat in those grains, tunnelling aside, half is carried below 67 cm⁻¹ and nine tenths below 244, and the lowest three branches carry 53%. With tunnelling, the conductivity within such a grain is 1.08 W/(m K) along a, 1.08 along b and 0.45 along c. Tunnelling isn't calculated again for the mean values without four-phonon scattering and with one isotope of each element, but is held at 0.29 W/(m K).", "By the fitted force constants, the lowest optical mode at Γ is 81 cm⁻¹, moving the atoms mostly perpendicular to c, with 51% of its kinetic energy on Ba, 18% on Ca, 16% on Si and 15% on Mg; and the lowest mode of the waves that double the cell, at M, is 33 cm⁻¹, with 40% of its kinetic energy on Ba, 40% on Mg and 19% on Ca. Under 40 cm⁻¹ the fit can be off by tens of cm⁻¹, and can hide a weak instability. A mode can be low because its atoms are heavy, so these shares needn't show which atom is held most loosely.", "At 600 K its phonons are strongly damped. Heat then also shifts their frequencies, which is left out, and can change the value by a third or more.", "A separate calculation of its harmonic spectrum, by frozen waves, found no imaginary mode at its own wavevectors."]}, "run_times": {"this_property": ["Drawing of randomly displaced supercells: 1 s on 4 vCPUs (Intel Xeon).", "r²SCAN single point, 122 runs: from 5 s (18 atoms, 36 k-points) to 29 s (30 atoms, 60 k-points) on 16 vCPUs (AMD EPYC), summing to 28 min.", "r²SCAN single point, 6 runs (18 atoms, 3×3×3 k-mesh): 15 to 17 s each on 4 vCPUs (AMD EPYC), summing to 94 s.", "phono3py and FourPhonon, phonon Boltzmann transport with three-phonon scattering and randomly sampled four-phonon processes, after a fit of force constants to given forces (6 atoms, 2,025 three-phonon q-points): 2.0 min on 16 vCPUs (AMD EPYC).", "Together these used 8.3 vCPU-hours."]}}